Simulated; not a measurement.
{"formula": "Ba3PbTa2O9", "space_group": "P-3m1", "property": "refractive index and optical absorption", "method": {"name": "r²SCAN by independent particles, moved to HSE06's gap, without excitons, local fields, phonons or spin–orbit coupling", "program": "dft", "known_error": "In our tests on 54 crystals with direct gaps over 1.2 eV, it missed the refractive index measured below the gap by 3% on average, while Abbe numbers were about a quarter too high, and absorption near the edge was often only half the measured."}, "notes": ["If p, d or f levels of Pb form a band edge, spin–orbit coupling mixes them, which can brighten a weak or forbidden transition, though not one that parity forbids, and can shrink the spread between polarisations.", "The onsets share the error of HSE06's gap. In our tests on 25 oxides of early transition metals to which it gave 2 to 4 eV, HSE06 missed the measured gap, mostly an edge of absorption, by 0.4 eV on average, and was usually too wide.", "The remaining notes are on the crystal's structure and ground state.", "The gap in r²SCAN is typically 20 to 30% too narrow, by our tests.", "With spin–orbit coupling a gap in r²SCAN is usually too narrow, so it needn't be nearer the real one than the gap without."], "caution": "Some of these results are doubtful; see the notes after them.", "values": {"refractive_index_at_long_wavelengths": 2.11, "electronic_permittivity": 4.46, "refractive_index_at_589_nm": 2.17, "refractive_index_at_589_nm_by_polarisation": {"across c": 2.18, "along c": 2.15}, "birefringence_at_long_wavelengths": 0.027, "birefringence_at_589_nm": 0.033, "abbe_number": 25, "onset_of_direct_absorption_at_1_per_μm_eV": 4.14, "onset_above_band_gap_eV": 0.37, "onset_of_direct_absorption_at_10_per_μm_eV": 4.33, "direct_absorption_at_589_nm_per_μm": 0, "efficiency_of_an_ideal_solar_cell_0.5_μm_thick_by_direct_absorption_percent": 0.1}, "structure": {"cell": {"a": 5.935, "c": 7.794}, "sites": [["Ba", "1a", 0, 0, 0], ["Ba", "2d", "1/3", "2/3", 0.2984], ["Pb", "1b", 0, 0, 0.5], ["Ta", "2d", "1/3", "2/3", 0.8385], ["O", "3e", 0.5, 0, 0], ["O", "6i", 0.1763, 0.8237, 0.7101]], "relaxed_in": "r²SCAN", "starting_structure": "a calculated one from the Alexandria database"}, "ground_state": {"method": "r²SCAN", "program": "dft", "energy_above_hull_meV_per_atom": 50, "magnetic_order": "none"}, "notes_on_the_results": {"notes": ["Every transition is moved up by 0.78 eV, which makes the least direct gap 3.78 eV, as in HSE06. That is also its band gap.", "The transition across r²SCAN's least direct gap, at A, is weak: its Kane energy 2|p|²/m is 0.30 eV, as a mean over polarisations (0.00 across c and 0.91 along c). The first transition at that point whose mean Kane energy is 1 eV or more lies 0.77 eV higher.", "Direct absorption that is under 1 per μm, but can still matter in a thick piece, begins at the least direct gap of 3.78 eV.", "Some polarisation reaches 1 per μm at 3.87 eV, and at 4.18 eV all of them do, a spread of 0.31 eV. By axis, it is first reached at 4.18 eV across c and 3.87 eV along c.", "Up to 11 eV, the mean ε₂, smoothed by 0.1 eV, has peaks of 2.2 at 4.5 eV, 6.7 at 6.3 eV, 5.7 at 7.4 eV and 5.0 at 9.2 eV.", "Spin–orbit coupling, which is left out, narrows the least direct gap by 0.14 eV, and may move the onsets by as much."]}, "run_times": {"this_property": ["HSE06 single point with band energies (15 atoms, 48 k-points, bands at 5 k-points): 41 s on 16 vCPUs (Intel Xeon).", "r²SCAN single point with independent-particle optics (15 atoms, 100 k-points, 137 bands, k·p interpolation between the k-points): 77 s on 4 vCPUs (Intel Xeon).", "r²SCAN single point with independent-particle optics (15 atoms, 100 k-points, 1 k-point for the optics, 51 empty bands): 27 s on 4 vCPUs (Intel Xeon).", "Together these used 18 vCPU-minutes."]}}